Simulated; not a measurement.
{"formula": "Tl3Nd2AcTe6", "space_group": "C2/m", "property": "Bader charges", "method": {"name": "r²SCAN+rVV10, with Bader's analysis of the density", "program": "our DFT code", "known_error": "In our tests on ten compounds of lanthanides with 4f in the core, our DFT code's charge on the lanthanide was 0.03 to 0.08 e higher than VASP's, and no other element's differed by more."}, "notes": ["A Bader charge is not an oxidation state: in a salt it's usually smaller, and in an alloy it also counts how the atoms share the space.", "Our own script averages the atoms' charges, and gives any maximum of the density on a bond between two like atoms of a non-metal or metalloid to those atoms.", "The values leave out spin–orbit coupling.", "The remaining notes are on the crystal's structure and ground state.", "Nd is calculated as trivalent, with its 4f electrons held in the core, so their moment and levels are left out. Its PAW file is pslibrary's, regenerated with an added f projector that was set by agreement with VASP.", "Without spin–orbit coupling, a narrow gap in r²SCAN+rVV10 of a compound of Sb, Te, Hg or Tl can be too wide as well as too narrow.", "With spin–orbit coupling a gap in r²SCAN+rVV10 is usually too narrow, so it needn't be nearer the real one than the gap without.", "The ground state's values with spin–orbit coupling are our DFT code's without it, plus the changes that VASP finds in r²SCAN, since our DFT code can't add it with our PAW files that hold 4f electrons in the core."], "caution": "The crystal's structure or ground state is in some doubt; see the notes after the results.", "structure": {"cell": {"a": 7.998, "b": 13.842, "c": 8.483, "beta": 108.3}, "sites": [["Tl", "2a", 0, 0, 0], ["Tl", "4g", 0, 0.3366, 0], ["Nd", "4h", 0, 0.1671, 0.5], ["Ac", "2d", 0, 0.5, 0.5], ["Te", "4i", 0.2294, 0, 0.724], ["Te", "8j", 0.2485, 0.3275, 0.7275]], "relaxed_in": "r²SCAN+rVV10", "starting_structure": "a calculated one from the Alexandria database"}, "values": {"mean_charges_e": {"Tl": 0.49, "Nd": 1.75, "Ac": 1.88, "Te": -1.14}, "mean_basin_volumes_Å3": {"Tl": 32.7, "Nd": 21.8, "Ac": 27.3, "Te": 46.1}}, "ground_state": {"method": "r²SCAN+rVV10", "program": "our DFT code", "energy_above_hull_meV_per_atom": 12, "magnetic_order_without_4f_moments": "none"}, "notes_on_the_results": {"notes": ["The remaining notes are on the crystal's structure and ground state.", "The ground state's band edges weren't searched for again with spin–orbit coupling, so its gap with that may be too wide."]}, "run_times": {"this_property": ["Our DFT code, r²SCAN+rVV10 single point with Bader charges (12 atoms, 100 k-points): 21 s on 16 vCPUs (Intel Xeon)."]}}